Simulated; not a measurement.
{"formula": "Sr2Rh2Al", "space_group": "Immm", "property": "Bader charges", "method": {"name": "r²SCAN, with Bader's analysis of the density", "program": "our DFT code", "known_error": "In our tests on over 100 crystals, our DFT code's and VASP's mean charges of an element differed by 0.01 e in the median, and by about 0.3 e at most, in perchlorates, where our DFT code's match a calculation with all the electrons."}, "notes": ["A Bader charge is not an oxidation state: in a salt it's usually smaller, and in an alloy it also counts how the atoms share the space.", "Our own script averages the atoms' charges, and gives any maximum of the density on a bond between two like atoms of a non-metal or metalloid to those atoms.", "Electrons between the atoms, as in an electride, count as an atom's unless the density has a maximum there."], "structure": {"cell": {"a": 3.986, "b": 6.09, "c": 9.518}, "sites": [["Sr", "4i", 0, 0, 0.3045], ["Rh", "4g", 0, 0.242, 0], ["Al", "2b", 0, 0.5, 0.5]], "relaxed_in": "r²SCAN", "starting_structure": "a calculated one from the Alexandria database"}, "values": {"mean_charges_e": {"Sr": 1.26, "Rh": -1.92, "Al": 1.33}, "mean_basin_volumes_Å3": {"Sr": 19.7, "Rh": 31.6, "Al": 12.9}}, "ground_state": {"method": "r²SCAN", "program": "our DFT code", "energy_above_hull_meV_per_atom": 59, "magnetic_order": "none"}, "run_times": {"this_property": ["Our DFT code, r²SCAN single point with Bader charges (5 atoms, 864 k-points): 37 s on 4 vCPUs (Intel Xeon)."]}}